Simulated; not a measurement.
{"formula": "C16H10N4", "space_group": "P-1", "property": "orbital make-up of the electronic states", "method": {"name": "r²SCAN+rVV10, with Löwdin's projections of the states", "program": "our DFT code", "known_error": "In our tests on 61 crystals, our DFT code and VASP agreed within 0.05 eV on a centre and 1 point on a share nine times in ten, but another choice of orbitals often changes a share by 10 to 60% of itself, and typically moves a centre by 0.1 eV, or by 0.3 for an early metal's d and 0.7 for a metal's p."}, "notes": ["Our DFT code projects the states on free atoms' orbitals, made orthogonal by Löwdin's method, and our own script averages over energy, so counts and shares are approximate.", "A shell's centre is the mean energy of the middle 80% of its filled states, over all its element's atoms, and its marks are the means around their 10% and 90% points. Its count includes its share of the bonds, so a formally empty shell has one too.", "Energies are from the valence-band top, and states are counted down to −12 eV. A shell may have gaps between its marks, so its centre is a mean and needn't be a level. Weight in a distant band can pull a mark far out, and the centre too.", "The shares of the highest filled and the lowest empty state are means over any states that are degenerate with them. Those within 0.3 eV can differ, since a flatter band nearby can outweigh that state.", "The rest of the states lies in shells that aren't named, such as most elements' outer s, or in no orbital, as between the atoms."], "caution": "Some of these results are doubtful; see the notes after them.", "values": {"filled_shells": {"C 2p": {"electrons_per_atom": 2.7, "centre_eV": -5.67, "lower_mark_eV": -10.0, "upper_mark_eV": -1.6}, "H 1s": {"electrons_per_atom": 0.6, "centre_eV": -7.07, "lower_mark_eV": -10.5, "upper_mark_eV": -4.2}, "N 2p": {"electrons_per_atom": 3.6, "centre_eV": -5.47, "lower_mark_eV": -10.4, "upper_mark_eV": -1.5}}, "shares_within_0.3_eV_of_the_valence_band_top_percent": {"C 2p": 64, "N 2p": 35, "the rest": 1}, "shares_within_0.3_eV_of_the_conduction_band_bottom_percent": {"C 2p": 84, "N 2p": 12, "the rest": 4}, "shares_of_the_highest_filled_state_percent": {"C 2p": 67, "N 2p": 32, "the rest": 1}, "shares_of_the_lowest_empty_state_percent": {"C 2p": 83, "N 2p": 13, "the rest": 4}}, "structure": {"cell": {"a": 3.793, "b": 8.28, "c": 9.179, "alpha": 99.14, "beta": 89.8, "gamma": 103.14}, "sites": [["C", "2i", 0.012, 0.0182, 0.1516], ["C", "2i", 0.2181, 0.1255, 0.935], ["C", "2i", 0.2322, 0.1446, 0.0887], ["C", "2i", 0.271, 0.1401, 0.6885], ["C", "2i", 0.2487, 0.5618, 0.2908], ["C", "2i", 0.399, 0.2269, 0.8318], ["C", "2i", 0.3543, 0.6199, 0.1595], ["C", "2i", 0.3897, 0.6584, 0.425], ["H", "2i", 0.1262, 0.082, 0.3884], ["H", "2i", 0.0567, 0.4427, 0.2895], ["H", "2i", 0.2486, 0.5467, 0.0538], ["H", "2i", 0.308, 0.6142, 0.5278], ["H", "2i", 0.4103, 0.2519, 0.1551], ["N", "2i", 0.0291, 0.9939, 0.7001], ["N", "2i", 0.371, 0.1935, 0.562]], "relaxed_in": "r²SCAN+rVV10", "starting_structure": "a measured one from the Crystallography Open Database"}, "ground_state": {"method": "r²SCAN+rVV10", "program": "our DFT code", "energy_above_hull_meV_per_atom": 167, "magnetic_order": "none"}, "notes_on_the_results": {"notes": ["What a shell has below the lowest energy that is counted, as in the 2s bands of N, O and F, is left out, so its count can be short. That limit may run through a band here, so the marks and centres of C 2p, H 1s and N 2p may depend on it.", "The remaining notes are on the crystal's structure and ground state.", "Its volume ends 6% smaller and its cell's a ends 8% shorter than in the measured structure from which it began. The calculation leaves out thermal and zero-point expansion.", "In our tests on crystals of molecules, so narrow a gap in r²SCAN+rVV10 was typically 25 to 40% narrower than HSE06's, which may itself be too narrow."]}, "run_times": {"this_property": ["Our DFT code, r²SCAN+rVV10 single point with density of states (30 atoms, 84 k-points, 630-point k-mesh for the density of states): 29 s on 16 vCPUs (AMD EPYC)."]}}